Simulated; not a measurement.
{"formula": "KSnCl2F", "space_group": "P2_1/m", "property": "relaxed structure and formation energy", "method": {"name": "r²SCAN+rVV10", "program": "dft", "known_error": "On layered crystals in our tests, it missed measured formation enthalpies by 0.08 eV per atom and volumes by 1.9% on average. Its competing phases and elements may have used any of our builds. Put on one zero, their energies agreed within 0.13 meV per atom in nine of ten, but about one magnetic run in fifty ended in another state."}, "notes": ["A learned potential took the relaxation's first steps, and DFT finished it. No distortion of lower symmetry was looked for, except any that an order of spins or orbitals brings, so the crystal may be unstable against one.", "The values with spin–orbit coupling rest on a further run, with no atom moved. All the others leave it out.", "The hull is built from a list of measured and predicted phases of these elements, in the same method. Most of those were relaxed by a learned potential and then loosely by DFT, which in a few left the potential's cell as it was.", "A label such as Cl1 counts that element's sites, in the structure's order.", "The formation energy is relative to bcc K, grey Sn, Cl₂ molecules and F₂ molecules.", "Our list of phases has no other structure of this formula, so none was compared.", "The gap of a halide in r²SCAN+rVV10 is typically 25 to 35% too narrow, by our tests."], "structure": {"cell": {"a": 7.565, "b": 4.087, "c": 8.15, "beta": 107.07}, "sites": [["K", "2e", 0.1691, 0.25, 0.3736], ["Sn", "2e", 0.6425, 0.25, 0.1691], ["Cl", "2e", 0.1233, 0.25, 0.8745], ["Cl", "2e", 0.5326, 0.25, 0.6935], ["F", "2e", 0.8231, 0.25, 0.4114]], "relaxed_in": "r²SCAN+rVV10", "before_relaxation": {"source": "a calculated one from the Alexandria database", "space_group": "P2_1/m", "cell": {"a": 7.71, "b": 4.145, "c": 8.924, "beta": 107.44}, "sites": [["K", "2e", 0.1794, 0.25, 0.3935], ["Sn", "2e", 0.6485, 0.25, 0.1773], ["Cl", "2e", 0.1179, 0.25, 0.8531], ["Cl", "2e", 0.5377, 0.25, 0.7062], ["F", "2e", 0.8196, 0.25, 0.4086]]}}, "values": {"formation_energy_eV_per_atom": -2.043, "energy_above_hull_meV_per_atom": 0, "cohesive_energy_eV_per_atom": 3.62, "band_gap_eV": 3.43, "gap_is_direct": false, "least_direct_gap_eV": 3.71, "density_g_per_cm3": 3.41, "volume_Å3_per_atom": 24.09, "magnetic_order": "none", "formation_energy_with_spin_orbit_eV_per_atom": -2.037, "band_gap_with_spin_orbit_eV": 3.4, "least_direct_gap_with_spin_orbit_eV": 3.68, "dimensions_of_bonding": 2, "is_polar": false, "nearest_neighbours_Å": {"Sn–F": 2.05, "K–F": 2.68, "Sn–Cl": 2.79}, "neighbours": {"K": "3 F (2 at 2.68 and 1 at 2.72 Å) and 5 Cl (1 at 3.19, 2 at 3.21 and 2 at 3.25 Å)", "Sn": "1 F at 2.05 Å and 4 Cl (2 at 2.79 and 2 at 2.84 Å)", "Cl1": "2 Sn at 2.79 Å (94° apart) and 2 K at 3.25 Å", "Cl2": "2 Sn at 2.84 Å (92° apart) and 3 K (1 at 3.19 and 2 at 3.21 Å)", "F": "1 Sn at 2.05 Å and 3 K (2 at 2.68 and 1 at 2.72 Å)"}, "shortest_distances_of_other_pairs_Å": {"Sn–Sn": 3.6, "K–Sn": 3.84}, "lowest_mixture_of_other_formulas": [{"formula": "K2SnCl4", "space_group": "Cc", "share_of_atoms": 0.42, "formation_energy_eV_per_atom": -1.847, "structure_is_by_analogy": true}, {"formula": "K3Sn5Cl3F10", "space_group": "Cmcm", "share_of_atoms": 0.42, "formation_energy_eV_per_atom": -2.425, "structure_is_from": "the Materials Project"}, {"formula": "KSn2Cl5", "space_group": "I4/mcm", "share_of_atoms": 0.16, "formation_energy_eV_per_atom": -1.514, "structure_is_from": "the Materials Project"}], "energy_above_that_mixture_meV_per_atom": -6}, "notes_on_the_results": {"notes": ["Through its 4 Cl and 1 F, Sn shares edges with 2 Sn. That count leaves out K.", "The strongest bonds, judged by their lengths, form layers, and the shortest contact between those is Sn–Sn at 3.60 Å.", "No moments survive from a start with parallel spins.", "The band gap is indirect, from a point near k = (0.52, 0.21, −0.47) to the zone-boundary point k = (0.5, 0, −0.5). The least direct gap lies at a point near k = (0.49, 0, −0.4). Here k is in the reciprocal axes of the conventional cell."]}, "run_times": {"relaxation_and_ground_state": ["The learned potential PET-MAD, first guess at the structure, which DFT may not use (10 atoms): 12 s on 4 vCPUs (AMD EPYC).", "r²SCAN+rVV10 single point, 2 runs (10 atoms): 5 s (32 k-points) and 11 s (36 k-points, spin-polarised) on 4 vCPUs (Intel Xeon).", "r²SCAN+rVV10 relaxation (10 atoms, 36 k-points, 9 steps): 22 s on 4 vCPUs (Intel Xeon).", "r²SCAN+rVV10 relaxation (10 atoms, 168 k-points, 2 steps): 8 s on 16 vCPUs (AMD EPYC).", "r²SCAN+rVV10 single point with band energies, 3 runs (10 atoms, 36 k-points): from 12 s (bands at 25 k-points) to 15 s (bands at 36 k-points) on 4 vCPUs (Intel Xeon), summing to 40 s.", "r²SCAN+rVV10+SOC single point with band energies (10 atoms, 32 k-points, bands at 14 k-points): 21 s on 4 vCPUs (Intel Xeon 6975P-C).", "Together these used 9.5 vCPU-minutes."]}}